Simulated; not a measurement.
{"formula": "BaMn4Se8", "space_group": "R-3m", "property": "relaxed structure and formation energy", "method": {"name": "r²SCAN+rVV10", "program": "dft"}, "notes": ["A learned potential took the relaxation's first steps, and DFT finished it. No distortion of lower symmetry was looked for, except any that an order of spins or orbitals brings, so the crystal may be unstable against one.", "The hull is built from a list of measured and predicted phases of these elements, in the same method. Most of those were relaxed by a learned potential and then loosely by DFT, which in a few left the potential's cell as it was.", "In our tests the cohesive energies of 22 transition metals missed by 0.4 eV per atom on average, and a compound carries its elements' errors in proportion.", "The states at the Fermi level are averaged over about 0.1 eV.", "A label such as Mn1 counts that element's sites, in the structure's order.", "The formation energy is relative to bcc Ba, antiferromagnetic δ-Mn (lower in r²SCAN+rVV10 than its usual form) and trigonal Se.", "Our list of phases has no other structure of this formula, so none was compared.", "Without a U, r²SCAN+rVV10 can turn an insulating sulfide or selenide with moments into a metal, as r²SCAN did GaV₄S₈ in our tests, though most such metals had no gap in HSE06 either.", "r²SCAN+rVV10 can give a metal moments that are too large, or that the real one lacks, and can choose the wrong order."], "caution": "Some of these results are doubtful; see the notes after them.", "structure": {"cell": {"a": 7.259, "c": 23.353}, "sites": [["Ba", "3a", 0, 0, 0], ["Mn", "3b", 0, 0, 0.5], ["Mn", "9d", 0.5, 0, 0.5], ["Se", "6c", 0, 0, 0.2264], ["Se", "18h", 0.1658, 0.8342, 0.1059]], "relaxed_in": "r²SCAN+rVV10", "before_relaxation": {"source": "a calculated one from the Alexandria database", "space_group": "R-3m", "cell": {"a": 7.263, "c": 23.826}, "sites": [["Ba", "3a", 0, 0, 0], ["Mn", "3b", 0, 0, 0.5], ["Mn", "9d", 0.5, 0, 0.5], ["Se", "6c", 0, 0, 0.2251], ["Se", "18h", 0.1655, 0.8345, 0.1071]]}}, "values": {"formation_energy_eV_per_atom": -0.92, "energy_above_hull_meV_per_atom": 74, "cohesive_energy_eV_per_atom": 3.82, "band_gap_eV": 0.0, "states_at_fermi_level_per_eV_per_atom": 0.63, "unenhanced_sommerfeld_coefficient_mJ_per_K2_per_mol_of_atoms": 1.48, "density_g_per_cm3": 4.62, "volume_Å3_per_atom": 27.32, "magnetic_order": "ferromagnetic", "kind_of_order_is_decided_in_this_method": false, "net_moment_μB_per_formula_unit": 14.0, "dimensions_of_bonding": 3, "is_polar": false, "nearest_neighbours_Å": {"Mn–Se": 2.52, "Ba–Se": 3.23}, "neighbours": {"Ba": "6 Se at 3.23 Å", "Mn1": "6 Se at 2.54 Å [MnSe₆ octahedron]", "Mn2": "6 Se (2 at 2.52 and 4 at 2.53 Å) [MnSe₆ octahedron]", "Se1": "3 Mn at 2.52 Å", "Se2": "3 Mn (2 at 2.53 and 1 at 2.54 Å) and 1 Ba at 3.23 Å"}, "shortest_distances_of_other_pairs_Å": {"Mn–Mn": 3.63}, "lowest_mixture_of_other_formulas": [{"formula": "MnSe2", "space_group": "P-3m1", "share_of_atoms": 0.692, "formation_energy_eV_per_atom": -0.685, "structure_is_by_analogy": true}, {"formula": "Ba2MnSe3", "space_group": "Pnma", "share_of_atoms": 0.231, "formation_energy_eV_per_atom": -1.942, "structure_is_from": "the Materials Project"}, {"formula": "MnSe", "space_group": "P6_3/mmc", "share_of_atoms": 0.077, "formation_energy_eV_per_atom": -0.93, "structure_is_from": "the Materials Project"}], "energy_above_that_mixture_meV_per_atom": 74}, "notes_on_the_results": {"notes": ["Through its 6 Se, Ba shares edges with 6 Mn, and corners with 6 Mn. Through its 6 Se, Mn1 shares edges with 6 Mn, and corners with 6 Ba. Through its 6 Se, Mn2 shares edges with 2 Ba and 6 Mn.", "The MnSe₂ in the mixture lies 50 meV per atom below a measured form, which is in space group Pa-3 (COD 1010097).", "The relaxed crystal is itself among the listed phases, one from Alexandria.", "The magnetic order is undecided, since the lowest states are too close to rank with confidence.", "The Mn ions lie on a symmetry axis and, by a rough count from the net moment, may have their d level partly filled. Uniform strains that split it led to no clearly lower state, but no run started from a Jahn–Teller distortion that alternates from ion to ion. So r²SCAN+rVV10 could have missed a gap that needs such a distortion, or an order of the orbitals or charges."], "on_the_method": {"known_error": "On compounds with a large volume per atom in our tests, it missed measured formation enthalpies by 0.06 eV per atom and volumes by 1.7% on average. Its competing phases and elements may have used any of our builds. Put on one zero, their energies agreed within 0.13 meV per atom in nine of ten, but about one magnetic run in fifty ended in another state."}}, "run_times": {"relaxation_and_ground_state": ["The learned potential PET-OMat, first guess at the structure, which DFT may not use (13 atoms): 10 s on 4 vCPUs (AMD EPYC).", "r²SCAN+rVV10 single point, 2 runs (13 atoms, spin-polarised): 15 s (36 k-points) and 19 s (4×4×4 k-mesh, light settings) on 4 vCPUs (AMD EPYC).", "r²SCAN+rVV10 single point, 19 runs (spin-polarised): from 10 s (13 atoms, 4×4×4 k-mesh, light settings) to 40 s (26 atoms, 100 k-points, light settings) on 16 vCPUs (AMD EPYC), summing to 6.8 min.", "r²SCAN+rVV10 relaxation, 4 runs (spin-polarised): from 14 s (13 atoms, 100 k-points, 4 steps) to 26 s (13 atoms, 100 k-points, 5 steps) on 16 vCPUs (AMD EPYC), summing to 86 s.", "r²SCAN+rVV10 single point with band energies, 2 runs (13 atoms, 400 k-points, spin-polarised): 29 s (bands at 13 k-points) and 41 s (bands at 90 k-points) on 16 vCPUs (AMD EPYC).", "Together these used 2.6 vCPU-hours."]}}